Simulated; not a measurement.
{"material": "GaN with Sc on 8.33% of the cation sites, as a (0001) film at 0% biaxial strain", "series": ["GaN with 4 X on cation sites, in a cell of 48 formula units, as a film at 0% strain: the element X changes", "GaN with n Sc on cation sites, in a cell of 48 formula units, as a film at 0% strain: the number n changes", "GaN with 4 Sc on cation sites, in a cell of 48 formula units, as a film: the strain changes"], "method": "Plane-wave PAW DFT in our DFT code, with static nuclei, in a neutral periodic cell of 48 formula units, Ga44Sc4N48. Structures were searched with the learned potential PET-MAD, which also proposed the steps, and relaxed on r²SCAN+rVV10's forces at the k-point (¼, ¼, ¼). Values in r²SCAN, PBEsol and LDA are each relaxed again in that functional, on its own lattice, and HSE06's are single points on the r²SCAN+rVV10 structures. Energies, gaps and charges are taken on four k-points that include Γ, after a search for lower electronic states, which also tries spin in the main method, and in the others if the gap is narrow. A gap is between the last filled and the first empty level there, a defect's included. The smooth cutoff is centred at 570 eV, or 510 eV in HSE06. The film is a bulk cell with no surfaces, whose plane is held at this strain from the same composition's stress-free wurtzite phase (positive is tensile). Its height is free. The cations are in one fixed quasi-random arrangement. Coordinations are Hoppe's effective ones, with their weighted bond lengths. The dopants' and vacancies' sites aren't searched again in the reversed state, so it can differ in energy. Uniform reversal is a climbing elastic band on which the columns of atoms along c are held in step. The atoms are otherwise free. A barrier is its top over the starting state. That top wasn't tested for a second unstable direction, so a lower way may lie beside it. The polarisation is half the charge that a reversal moves along c, by Berry phases. Those phases, and the images' and the reversed state's energies, are at (¼, ¼, ¼). The steepest slope is the field along c at which the band's own path would run downhill throughout. Nothing is relaxed in a field, so it only estimates the intrinsic coercive field. Real films switch by nuclei and moving walls, at lower fields. The free path holds no atoms, and its barrier depends on the cell's size. It was searched with PET-MAD, on which its way between the saddles rests. The other methods have only the saddle that is highest in the main one.", "known_errors": ["The checks against measurements give mean differences, for r²SCAN+rVV10 unless another method is named. Our marks were set beforehand. A value's is in brackets, and changes between compositions or stresses have to be within 50% of their size, with 80% going the right way.", "The polarisation, against the remanent one of AlScN, AlBN, AlYN, AlGdN, GaScN and ZnMgO films: 7% off on 15 values (mark 10%); the changes are 37% off; 6 of 6 go the right way. This met our marks.", "The steepest slope of a uniform reversal's energy against its polarisation, in stress-free cells, against alloy films' coercive fields: 4.0 times as large on 9 values (mark 50%). This missed our marks. In clamped AlScN it's 6 times. Films switch by nuclei and moving walls.", "That slope's relative changes, against those of coercive fields: the changes are 39% off; 12 of 14 go the right way. This met our marks.", "Barriers have no measured values. Other dopants weren't checked, nor the effects of vacancies.", "VASP's r²SCAN+rVV10 differs by 1% on 6 barriers (of 228 meV per formula unit on average).", "In undoped crystals, on 24 barriers (of 409 meV per formula unit on average), the differences from the RPA are 3% for r²SCAN+rVV10, 4% for r²SCAN, 8% for PBEsol, 4% for LDA and 2% for HSE06.", "The free path is searched twice, the second time harder, and the lower sound one is kept. ", "Our DFT code warns that the Berry phases' mesh is coarse, but 2×2×4 k-points changed 7 polarisations by 0.2% at most.", "Another quasi-random arrangement of the dopants changed 12 uniform barriers by 4% on average, and 19 meV per formula unit at most."], "starting_state": {"r²SCAN+rVV10": {"a_A": 3.205, "c_A": 5.188, "c_over_a": 1.619, "mean_u": 0.3784, "least_and_most_buckling_of_a_column_A": [0.57, 0.65], "volume_per_cation_site_A3": 23.08, "by_element": {"Ga": {"coordination": 4.0, "bond_A": 1.948, "bader_charge_e": 1.66}, "Sc": {"coordination": 4.0, "bond_A": 2.063, "bader_charge_e": 1.9}, "N": {"coordination": 4.0, "bond_A": 1.955, "bader_charge_e": -1.68}}, "mean_stress_in_the_plane_GPa": 0.0}, "gap_eV": {"r²SCAN+rVV10": 2.56, "HSE06": 3.43}}, "uniform_reversal": {"by the layered hexagonal structure": {"motion": "Each buckled layer flattens, and buckles the other way.", "barrier_meV_per_formula_unit": {"r²SCAN+rVV10": 514.4, "r²SCAN": 507.8, "PBEsol": 488.6, "LDA": 512.2, "HSE06": 515.0}, "polarisation_uC_per_cm2": {"r²SCAN+rVV10": 130.4, "r²SCAN": 129.8, "PBEsol": 130.1, "LDA": 132.8}, "steepest_slope_as_a_field_there_and_back_MV_per_cm": {"r²SCAN+rVV10": [41.2, 41.2], "r²SCAN": [40.6, 40.7], "PBEsol": [39.0, 39.0], "LDA": [41.1, 41.2]}, "reversed_state's_energy_meV_per_formula_unit": {"r²SCAN+rVV10": 0.0, "r²SCAN": 0.0, "PBEsol": 0.0, "LDA": -0.1}, "r²SCAN+rVV10": {"anions'_mean_travel_against_the_cations_A": 1.262, "effective_charge_of_an_anion_over_that_travel_e": -2.98, "images": {"charge_switched_uC_per_cm2": [0.0, 2.0, 8.0, 23.7, 50.2, 88.8, 130.4, 172.1, 211.0, 237.8, 253.7, 259.0, 260.7], "energy_meV_per_formula_unit": [0.0, 3.3, 18.7, 77.4, 224.7, 427.8, 514.9, 427.2, 222.1, 73.9, 15.6, 2.4, 0.0], "largest_force_left_eV_per_A": 0.03}}, "top": {"r²SCAN+rVV10": {"a_A": 3.205, "c_A": 5.017, "c_over_a": 1.565, "mean_u": 0.5, "least_and_most_buckling_of_a_column_A": [0.0, 0.0], "volume_per_cation_site_A3": 22.32, "by_element": {"Ga": {"coordination": 3.0, "bond_A": 1.844, "bader_charge_e": 1.7}, "Sc": {"coordination": 4.1, "bond_A": 2.041, "bader_charge_e": 1.89}, "N": {"coordination": 3.0, "bond_A": 1.854, "bader_charge_e": -1.71}}, "mean_stress_in_the_plane_GPa": -19.3}, "gap_eV": {"r²SCAN+rVV10": 2.44, "HSE06": 3.27}}}}, "lowest_free_path_found": {"search": "PET-MAD relaxed 10 paths, towards 1 reversed state. The one that was kept, by its r²SCAN+rVV10 top, began as the route by the layered hexagonal structure, taken by single columns. It has 21 high summits in PET-MAD, of which r²SCAN+rVV10 refined 1.", "barrier_meV_per_formula_unit": {"r²SCAN+rVV10": 109.8, "r²SCAN": 103.5, "PBEsol": 102.7, "LDA": 110.2, "HSE06": 100.9}, "r²SCAN+rVV10": {"barrier_eV_per_cell": 5.27, "barrier_over_the_lowest_uniform_one": 0.21, "columns_at_the_top": {"under a fifth of the way": 16, "on their way": 1, "over four fifths of the way": 7}}, "top": {"r²SCAN+rVV10": {"a_A": 3.205, "c_A": 5.292, "c_over_a": 1.651, "mean_u": 0.4543, "least_and_most_buckling_of_a_column_A": [-0.71, 0.69], "volume_per_cation_site_A3": 23.54, "by_element": {"Ga": {"coordination": 3.9, "bond_A": 1.94, "bader_charge_e": 1.67}, "Sc": {"coordination": 4.0, "bond_A": 2.062, "bader_charge_e": 1.9}, "N": {"coordination": 3.9, "bond_A": 1.947, "bader_charge_e": -1.69}}, "mean_stress_in_the_plane_GPa": -1.5}, "gap_eV": {"r²SCAN+rVV10": 2.38, "HSE06": 3.25}}}, "changes": {"from": "GaN with Sc on 8.33% of the cation sites, stress-free", "the barrier to uniform reversal by the layered hexagonal structure, in meV per formula unit": {"r²SCAN+rVV10": 103.8, "r²SCAN": 89.7, "PBEsol": 99.4, "LDA": 109.5, "HSE06": 101.2, "methods_agree_on_the_sign": "yes"}, "the barrier on the lowest free path found, in meV per formula unit": {"r²SCAN+rVV10": 0.8, "r²SCAN": 0.4, "PBEsol": 0.7, "LDA": 1.3, "HSE06": 1.3, "methods_agree_on_the_sign": "too close to tell"}, "the polarisation that reverses by the layered hexagonal structure, in μC/cm²": {"r²SCAN+rVV10": 0.0, "r²SCAN": 0.0, "PBEsol": 0.0, "LDA": 0.0, "methods_agree_on_the_sign": "too close to tell"}}, "r²SCAN+rVV10_structure_at_the_top_by_the_layered_hexagonal_structure": {"cell_A": [[9.616, 0.0, 0.0], [0.0, 11.104, 0.0], [0.0, 0.0, 10.033]], "fractional_positions": {"Ga": "0.0028 0.0004 0.9700; 0.1686 0.2513 0.9703; 0.0021 0.1672 0.2135; 0.1657 0.4178 0.2275; 0.9935 0.0009 0.4691; 0.1603 0.2499 0.4695; 0.9996 0.1683 0.7266; 0.1639 0.4168 0.7111; 0.0024 0.4992 0.9704; 0.1687 0.7501 0.9670; 0.0034 0.6660 0.2118; 0.1655 0.9153 0.2250; 0.9921 0.4999 0.4690; 0.1590 0.7497 0.4717; 0.9988 0.6658 0.7273; 0.1633 0.9164 0.7141; 0.3328 0.9994 0.9693; 0.4981 0.2479 0.9575; 0.3315 0.1680 0.2261; 0.4978 0.4104 0.2225; 0.5056 0.2490 0.4829; 0.3298 0.1625 0.7142; 0.3328 0.5007 0.9655; 0.4980 0.7510 0.9781; 0.3306 0.6673 0.2275; 0.4981 0.9218 0.2247; 0.5055 0.7513 0.4606; 0.3322 0.6717 0.7105; 0.5014 0.9155 0.7138; 0.6653 0.9990 0.9702; 0.8334 0.2491 0.9715; 0.6654 0.1671 0.2127; 0.8345 0.4120 0.2102; 0.6729 0.0006 0.4686; 0.8329 0.2493 0.4679; 0.6706 0.1613 0.7261; 0.8366 0.4165 0.7292; 0.6660 0.5002 0.9684; 0.8344 0.7508 0.9786; 0.8361 0.9214 0.2116; 0.6719 0.4993 0.4721; 0.8349 0.7505 0.4590; 0.6705 0.6725 0.7217; 0.8360 0.9164 0.7269", "Sc": "0.3323 0.0001 0.4701; 0.5028 0.4171 0.7203; 0.3321 0.5015 0.4713; 0.6667 0.6644 0.2168", "N": "0.0029 0.0026 0.2110; 0.1665 0.2514 0.2170; 0.9974 0.1648 0.4745; 0.1523 0.4137 0.4622; 0.0001 0.0018 0.7281; 0.1670 0.2511 0.7228; 0.0011 0.1680 0.9656; 0.1697 0.4173 0.9767; 0.9985 0.5002 0.2112; 0.1666 0.7496 0.2145; 0.9970 0.6635 0.4739; 0.1520 0.9131 0.4670; 0.0011 0.4994 0.7283; 0.1646 0.7512 0.7242; 0.0002 0.6669 0.9653; 0.1689 0.9165 0.9720; 0.3304 0.0021 0.2377; 0.4977 0.2471 0.2149; 0.3327 0.1798 0.4726; 0.5121 0.4136 0.4912; 0.3316 0.9960 0.7017; 0.5007 0.2366 0.7252; 0.3322 0.1642 0.9677; 0.4976 0.4165 0.9512; 0.3360 0.4995 0.2381; 0.4901 0.7572 0.2178; 0.3327 0.6812 0.4681; 0.5132 0.9146 0.4729; 0.3235 0.5062 0.6993; 0.5019 0.7489 0.7209; 0.3340 0.6650 0.9702; 0.4976 0.9171 0.9657; 0.6664 0.0002 0.2111; 0.8349 0.2463 0.2192; 0.6684 0.1647 0.4662; 0.8323 0.4140 0.4681; 0.6689 0.9964 0.7278; 0.8321 0.2505 0.7202; 0.6665 0.1668 0.9725; 0.8339 0.4159 0.9713; 0.6643 0.4859 0.2099; 0.8445 0.7562 0.2199; 0.6690 0.6639 0.4517; 0.8332 0.9153 0.4663; 0.6794 0.5092 0.7303; 0.8356 0.7523 0.7178; 0.6665 0.6679 0.9867; 0.8343 0.9173 0.9722"}}, "run_times": ["one route's r²SCAN+rVV10 relaxations and elastic bands in our DFT code, with starts and steps from PET-MAD (96 atoms): 1,962 s on 8 vCPUs (Intel Xeon).", "a search for paths with PET-MAD, and its r²SCAN+rVV10 saddles in our DFT code, 2 runs (96 atoms): 1,457 to 6,511 s each on 16 vCPUs (AMD EPYC, Intel Xeon).", "r²SCAN+rVV10 single points in our DFT code, with a search for lower electronic states and Bader charges (96 atoms): 2,180 s on 8 vCPUs (Intel Xeon).", "the phases, bands and saddle relaxed again in r²SCAN, in our DFT code, with steps from PET-MAD (96 atoms): 1,081 s on 8 vCPUs (Intel Xeon).", "r²SCAN single points in our DFT code, with a search for lower electronic states (96 atoms): 664 s on 8 vCPUs (Intel Xeon).", "the phases, bands and saddle relaxed again in PBEsol, in our DFT code, with steps from PET-MAD (96 atoms): 798 s on 8 vCPUs (Intel Xeon).", "PBEsol single points in our DFT code, with a search for lower electronic states (96 atoms): 158 s on 8 vCPUs (Intel Xeon).", "the phases, bands and saddle relaxed again in LDA, in our DFT code, with steps from PET-MAD (96 atoms): 990 s on 8 vCPUs (Intel Xeon).", "LDA single points in our DFT code, with a search for lower electronic states (96 atoms): 96 s on 8 vCPUs (Intel Xeon).", "HSE06 single points in our DFT code, with a search for lower electronic states (96 atoms): 1,494 s on 16 vCPUs (Intel Xeon).", "r²SCAN+rVV10 single points in our DFT code, with a search for lower electronic states and Berry phases (96 atoms): 589 s on 16 vCPUs (Intel Xeon).", "r²SCAN single points in our DFT code, with a search for lower electronic states and Berry phases (96 atoms): 3,309 s on 8 vCPUs (Intel Xeon).", "PBEsol single points in our DFT code, with a search for lower electronic states and Berry phases (96 atoms): 282 s on 8 vCPUs (Intel Xeon).", "LDA single points in our DFT code, with a search for lower electronic states and Berry phases (96 atoms): 205 s on 8 vCPUs (Intel Xeon)."]}